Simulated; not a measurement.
{"formula": "Ce3EuO4Cl4", "space_group": "Pmm2", "property": "electric field gradients and quadrupole couplings", "method": {"name": "r²SCAN+U (U = 1 eV on Ce)", "program": "dft", "known_error": "These runs use the DFT code's usual PAW data, as the ground state did."}, "notes": ["The gradients are for atoms at rest. Vzz is the tensor's principal value of largest size. A coupling is the size of eQVzz/h, for the isotope's tabulated quadrupole moment Q (Stone, IAEA, INDC(NDS)-0833, 2021). A site's number counts its element's sites in the structure's order.", "Spin–orbit coupling is left out, which can move the gradients at and beside Ce and Eu. In our tests it moved some heavy elements' by next to nothing, and Bi's in Bi₂Se₃ by over half.", "The gradients are those of the magnetic state, whose order, uneven filling of the orbitals or slight distortion can give a site a gradient or an asymmetry that the structure's symmetry forbids. Where it makes a site's atoms differ, the largest is given. An NQR line leaves out the hyperfine field of that order, which would split it.", "The remaining notes are on the crystal's structure and ground state.", "r²SCAN puts Eu's filled 4f levels too high, which narrows the gap of a compound of divalent Eu or closes it, and its volume can be 5% too small. It also binds trivalent Eu too weakly, by about 0.6 eV for each Eu atom beyond its usual error, in our test against measurement.", "r²SCAN+U can choose the wrong magnetic order, or give one to a crystal that really has none."], "caution": "Some of these results are doubtful; see the notes after them.", "structure": {"cell": {"a": 4.049, "b": 8.072, "c": 6.876}, "sites": [["Ce", "1a", 0, 0, 0], ["Ce", "2h", 0.5, 0.2534, 0.3446], ["Eu", "1b", 0, 0.5, 0.9956], ["O", "1c", 0.5, 0, 0.172], ["O", "1d", 0.5, 0.5, 0.1806], ["O", "2g", 0, 0.2453, 0.1776], ["Cl", "1a", 0, 0, 0.5435], ["Cl", "1b", 0, 0.5, 0.5445], ["Cl", "2h", 0.5, 0.2499, 0.8076]], "relaxed_in": "r²SCAN+U (U = 1 eV on Ce)", "starting_structure": "a calculated one, made by putting other elements into a structure from the Materials Project or the Crystallography Open Database and relaxing it with the learned potential PET-OMat"}, "values": {"sites": {"Ce1": {"Vzz_1e21_V_per_m2": null}, "Ce2": {"Vzz_1e21_V_per_m2": null}, "Eu": {"Vzz_1e21_V_per_m2": null}, "O1": {"Vzz_1e21_V_per_m2": -0.14, "asymmetry": 0.07, "isotope": "17O", "quadrupole_coupling_size_MHz": 0.085, "highest_NQR_line_MHz": 0.026}, "O2": {"Vzz_1e21_V_per_m2": 0.24, "asymmetry": 0.03, "isotope": "17O", "quadrupole_coupling_size_MHz": 0.146, "highest_NQR_line_MHz": 0.044}, "O3": {"Vzz_1e21_V_per_m2": 0.11, "asymmetry": 0.21, "isotope": "17O", "quadrupole_coupling_size_MHz": 0.067, "highest_NQR_line_MHz": 0.02}, "Cl1": {"Vzz_1e21_V_per_m2": -0.65, "asymmetry": 0.46, "Vzz_axis": "along c (towards a neighbouring Ce)", "isotope": "35Cl", "quadrupole_coupling_size_MHz": 1.28, "highest_NQR_line_MHz": 0.661}, "Cl2": {"Vzz_1e21_V_per_m2": -1.33, "asymmetry": 0.21, "Vzz_axis": "along c (towards a neighbouring Eu)", "isotope": "35Cl", "quadrupole_coupling_size_MHz": 2.62, "highest_NQR_line_MHz": 1.32}, "Cl3": {"Vzz_1e21_V_per_m2": -0.7, "asymmetry": 0.02, "Vzz_axis": "at 50° to its shortest bond (to Eu)", "isotope": "35Cl", "quadrupole_coupling_size_MHz": 1.37, "highest_NQR_line_MHz": 0.687}}}, "ground_state": {"method": "r²SCAN+U", "program": "dft", "energy_above_hull_meV_per_atom": 0, "magnetic_order": "ferromagnetic", "kind_of_order_is_decided_in_this_method": false}, "notes_on_the_results": {"notes": ["In 10²¹ V/m², Vzz comes out as +4.81 (asymmetry 0.13) at Ce1 and +7.68 (asymmetry 0.20) at Ce2. That isn't given as a value, since the f shell may be partly filled, and this calculation can't be relied on for which of its orbitals are filled.", "In 10²¹ V/m², Vzz comes out as +5.63 (asymmetry 0.02) at Eu. That isn't given as a value, since the f shell isn't half full, and this calculation can't be relied on for which of its orbitals are filled.", "At O1, O2 and O3, a coarser mesh of k-points may change the gradient by up to a quarter, or by 0.04 × 10²¹ V/m² where it is small.", "The remaining notes are on the crystal's structure and ground state.", "Its Eu has a moment of about 6 μB, which marks it as trivalent, or nearly so. The real trivalent ion has no moment in its ground state, since its orbital moment, which is left out here, cancels its spin. r²SCAN+U also puts its one empty majority-spin 4f level at or just above the Fermi level, which closes any real gap or makes it far too narrow.", "The electrons with a U may settle in several states, and this is the lowest that a search found in this cell.", "The ground state's Fermi level lies less than 0.1 eV below a gap of about 1.2 eV, with 1 hole between them for every 12 atoms.", "The crystal comes out as a metal with its U, which suits insulators: a U favours moments, and an order of charges or orbitals that would open a gap can be missed."]}, "run_times": {"this_property": ["r²SCAN+U single point with electric field gradients (12 atoms, 840 k-points, spin-polarised): 4.6 min on 16 vCPUs (Intel Xeon).", "r²SCAN+U single point with electric field gradients on a coarser k-mesh as a check (12 atoms, 360 k-points, spin-polarised): 7.7 min on 4 vCPUs (Intel Xeon).", "Together these used 1.8 vCPU-hours."]}}